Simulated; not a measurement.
{"formula": "Sr2N2F", "space_group": "C2/c", "property": "electronic permittivity and Born charges", "method": {"name": "HSE06 perturbation theory, with the ions held, on the structure from r²SCAN, in its magnetic order", "program": "dft", "known_error": "In our tests of HSE06 on 15 magnetic insulators, beside four in which it gave no value or didn't finish, the electronic permittivity was typically 6% from the measured one, and no crystal's mean error was much over 10%, except in two compounds of Eu, whose values were 20 and 51% too high."}, "notes": ["HSE06, or a U, can also open a gap in a crystal that is really a metal, and an insulator's response then doesn't apply to it.", "The indices and the reflectance, at normal incidence, hold well below the gap and above the vibrations, and the polarisability is by Clausius and Mossotti's relation. A single permittivity is a mean over directions, and the single index and the reflectance follow from the mean electronic permittivity. The principal indices are listed lowest first, and the birefringence is their spread.", "Tensors have x along a and y in the plane of a and b, and a Born tensor is that of the atom at its site's listed position, with a row for each direction of the field.", "The structure's stability wasn't tested in HSE06."], "caution": "Some of these results are doubtful; see the notes after them.", "values": {"electronic_permittivity": 5.88, "refractive_index": 2.42, "principal_refractive_indices": [2.02, 2.269, 2.898], "birefringence": 0.878, "reflectance_below_the_gap": 0.173, "electronic_polarisability_Å3_per_formula_unit": 13.3, "electronic_permittivity_tensor": [[4.31, 0, -0.44], [0, 8.4, 0], [-0.44, 0, 4.92]], "born_charges_e": [{"site": "Sr", "mean": 2.31, "tensor": [[2.09, 0.17, -0.17], [-0.1, 2.39, 0.03], [-0.13, -0.01, 2.44]]}, {"site": "N", "mean": -1.55, "tensor": [[-1.05, 0.15, 0.32], [-0.21, -1.89, 0.01], [0.25, -0.07, -1.69]]}, {"site": "F", "mean": -1.52, "tensor": [[-2.07, 0, -0.29], [0, -1.0, 0], [-0.25, 0, -1.49]]}]}, "structure": {"cell": {"a": 13.336, "b": 4.326, "c": 6.515, "beta": 107.26}, "sites": [["Sr", "8f", 0.1382, 0.1759, 0.1104], ["N", "8f", 0.2212, 0.3675, 0.5162], ["F", "4e", 0, 0.9206, 0.25]], "relaxed_in": "r²SCAN", "starting_structure": "a calculated one from the Alexandria database"}, "ground_state": {"method": "r²SCAN", "program": "dft", "energy_above_hull_meV_per_atom": 76, "magnetic_order": "antiferromagnetic"}, "notes_on_the_results": {"notes": ["The crystal has no gap in r²SCAN, and a separate run found one of 0.84 eV in HSE06.", "Where the gap without exact exchange is narrow or closed, as it is here, HSE06's electronic permittivity can be far off.", "The remaining notes are on the crystal's structure and ground state.", "DFT often gives a metal weak moments that the real one lacks, so this one's may not be real.", "The ground state's bands, in r²SCAN, touch or overlap only slightly, and that functional can close a real gap."]}, "run_times": {"this_property": ["HSE06 single point (10 atoms, 50 k-points, spin-polarised): 35 s on 16 vCPUs (Intel Xeon).", "HSE06 DFPT permittivity and Born charges with their ground state (10 atoms, 50 k-points, further k-points of its own for the field's response, spin-polarised): 34 min on 32 vCPUs (Intel Xeon).", "Together these used 18 vCPU-hours."]}}